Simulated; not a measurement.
{"formula": "Au4GaSn", "space_group": "Cmc2_1", "property": "plasma frequency and Fermi velocity", "method": {"name": "r²SCAN", "program": "The DFT code and BoltzTraP2 26.3.1", "known_error": "In our tests on 28 metals, its plasma frequencies missed the measured ones by 13% in the median and were mostly too high, most of all in the magnets Fe and FeSn, at 1.7 and 2.6 times the measured."}, "notes": ["BoltzTraP2 interpolated the bands from 2856 irreducible k-points. The sums over the Fermi surface are at 300 K, without spin–orbit coupling. The plasma frequency is Drude's, unscreened. All electrons are taken to have one mean free path λ, which isn't calculated. Correlations that make electrons heavier are left out."], "values": {"plasma_frequency_eV": 5.72, "rms_fermi_velocity_1e5_m_per_s": 8.17, "resistivity_times_mean_free_path_1e-16_ohm_m2": 13.4, "lowest_plasma_frequency_eV": 5.41, "highest_plasma_frequency_eV": 6.0, "resistivity_times_mean_free_path_along_best_axis_1e-16_ohm_m2": 12.5, "resistivity_times_mean_free_path_along_worst_axis_1e-16_ohm_m2": 14.0}, "structure": {"cell": {"a": 3.54, "b": 20.244, "c": 6.516}, "sites": [["Au", "4a", 0, 0.0655, 0], ["Au", "4a", 0, 0.1837, 0.4146], ["Au", "4a", 0, 0.3231, 0.57], ["Au", "4a", 0, 0.387, 0.1761], ["Ga", "4a", 0, 0.2181, 0.8031], ["Sn", "4a", 0, 0.4647, 0.8276]], "relaxed_in": "r²SCAN", "starting_structure": "a calculated one, made by putting other elements into a structure from the Materials Project or the Crystallography Open Database and relaxing it with the learned potential PET-OMat"}, "ground_state": {"method": "r²SCAN", "program": "dft", "energy_above_hull_meV_per_atom": 53, "magnetic_order": "none"}, "notes_on_the_results": {"notes": ["The plasma frequency is 6.00 eV along c, 5.73 along b and 5.41 along a, with a root mean square of 5.72. On their own k-mesh, these sums have 0.36 states per eV and atom at the Fermi level.", "The resistivity times λ is 12.5 × 10⁻¹⁶ Ω m² along c, 13.9 along a and 14.0 along b, with a harmonic mean of 13.4."]}, "run_times": {"this_property": ["r²SCAN single point with band energies, 13 runs (12 atoms, 240 k-points): from 23 s (bands at 555 k-points) to 2.1 min (bands at 320 k-points) on 16 vCPUs, summing to 14 min.", "BoltzTraP2, band interpolation and Boltzmann transport, 5 runs (12 atoms, 6 bands): from 8 s (80 irreducible k-points) to 51 s (2,856 irreducible k-points) on 4 vCPUs (AMD EPYC), summing to 93 s.", "Together these used 3.7 vCPU-hours."]}}